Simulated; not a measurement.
{"formula": "Sr2PmPaS6", "space_group": "P2_1/c", "property": "electric field gradients and quadrupole couplings", "method": {"name": "r²SCAN+rVV10", "program": "our DFT code", "known_error": "In our tests on 74 crystals, 83 quadrupole couplings of various elements lay typically 10% from the measured ones, and within 25% four times in five, though small ones can be far off."}, "notes": ["The gradients are for atoms at rest. Vzz is the tensor's principal value of largest size. A coupling is the size of eQVzz/h, for the isotope's tabulated quadrupole moment Q (Stone, IAEA, INDC(NDS)-0833, 2021). A site's number counts its element's sites in the structure's order. The gradients are calculated with harder PAW data than usual, which can change the gradients at elements other than Pa by about a tenth.", "Spin–orbit coupling is left out, which can move the gradients at and beside Pa. In our tests it moved some heavy elements' by next to nothing, and Bi's in Bi₂Se₃ by over half.", "Any hyperfine field from the 4f moments of Pm is left out.", "The remaining notes are on the crystal's structure and ground state.", "Few compounds of Pa have been made, so a missing competing phase is likelier than usual.", "Pm is calculated as trivalent, with its 4f electrons held in the core, so their moment and levels are left out. Its PAW file is pslibrary's, regenerated with an added f projector that was set by agreement with VASP.", "The gap in r²SCAN+rVV10 is usually too narrow, but the 4f levels that are left out, above all Pr's and Tb's, can really lie inside a wide gap, and make the real one narrower still.", "With spin–orbit coupling a gap in r²SCAN+rVV10 is usually too narrow, so it needn't be nearer the real one than the gap without.", "The ground state's values with spin–orbit coupling are our DFT code's without it, plus the changes that VASP finds in r²SCAN, since our DFT code can't add it with our PAW files that hold 4f electrons in the core."], "caution": "Some of these results are doubtful; see the notes after them.", "structure": {"cell": {"a": 6.949, "b": 7.501, "c": 12.309, "beta": 124.23}, "sites": [["Sr", "4e", 0.2208, 0.0831, 0.7494], ["Pm", "2a", 0, 0, 0], ["Pa", "2d", 0.5, 0, 0.5], ["S", "4e", 0.1309, 0.1851, 0.4376], ["S", "4e", 0.2566, 0.7002, 0.4336], ["S", "4e", 0.3817, 0.0434, 0.2574]], "relaxed_in": "r²SCAN+rVV10", "starting_structure": "a calculated one from the Alexandria database"}, "values": {"sites": {"Sr": {"Vzz_1e21_V_per_m2": -4.0, "asymmetry": 0.66, "isotope": "87Sr", "quadrupole_coupling_size_MHz": 29.5, "highest_NQR_line_MHz": 4.74}, "Pm": {"Vzz_1e21_V_per_m2": null}, "Pa": {"Vzz_1e21_V_per_m2": -6.75, "asymmetry": 0.49, "Vzz_axis": "at 42° to its shortest bond (to S)"}, "S1": {"Vzz_1e21_V_per_m2": 1.88, "asymmetry": 0.56, "isotope": "33S", "quadrupole_coupling_size_MHz": 3.15, "highest_NQR_line_MHz": 1.65}, "S2": {"Vzz_1e21_V_per_m2": 1.88, "asymmetry": 0.81, "isotope": "33S", "quadrupole_coupling_size_MHz": 3.15, "highest_NQR_line_MHz": 1.74}, "S3": {"Vzz_1e21_V_per_m2": 0.69, "asymmetry": 0.47, "isotope": "33S", "quadrupole_coupling_size_MHz": 1.16, "highest_NQR_line_MHz": 0.599}}}, "ground_state": {"method": "r²SCAN+rVV10", "program": "our DFT code", "energy_above_hull_meV_per_atom": 0, "magnetic_order_without_4f_moments": "none"}, "notes_on_the_results": {"notes": ["In 10²¹ V/m², Vzz comes out as −2.78 (asymmetry 0.66) at Pm. That isn't given as a value, since the 4f electrons are frozen as a round shell, which leaves out their own gradient.", "Where the asymmetry is near 1, Vzz's sign and axis say little.", "The remaining notes are on the crystal's structure and ground state.", "The ground state's band edges weren't searched for again with spin–orbit coupling, so its gap with that may be too wide."]}, "run_times": {"this_property": ["Our DFT code, r²SCAN+rVV10 single point with electric field gradients (20 atoms, 72 k-points, 800 eV cutoff): 98 s on 16 vCPUs (Intel Xeon)."]}}